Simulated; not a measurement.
{"formula": "C6H18SSi2", "space_group": "C2/c", "property": "refractive index and optical absorption", "method": {"name": "r²SCAN+rVV10 by independent particles, moved to HSE06's gap, without excitons, local fields, phonons or spin–orbit coupling", "program": "dft", "known_error": "In our tests on three crystals of molecules or rare-gas atoms the refractive index was 6 to 9% too high, partly because their relaxed cells are denser than the measured ones."}, "notes": ["The onsets rest on HSE06's gap, which is too narrow in such crystals, and leave out excitons, which lower a real edge and so take back much of that error, or reverse it. In our two tests, that gap lay 0.3 and 0.4 eV above the measured edge of absorption.", "The remaining notes are on the crystal's structure and ground state.", "In a crystal of molecules, the gap in r²SCAN+rVV10 was typically 35 to 45% narrower than by G₀W₀ in our tests."], "structure": {"cell": {"a": 17.866, "b": 5.615, "c": 11.355, "beta": 111.07}, "sites": [["Si", "8f", 0.1005, 0.0895, 0.2614], ["C", "8f", 0.0789, 0.273, 0.116], ["C", "8f", 0.132, 0.2823, 0.4049], ["C", "8f", 0.1815, 0.1316, 0.7753], ["H", "8f", 0.0418, 0.4275, 0.1162], ["H", "8f", 0.0485, 0.1715, 0.0299], ["H", "8f", 0.0903, 0.4287, 0.3967], ["H", "8f", 0.1352, 0.339, 0.1105], ["H", "8f", 0.1373, 0.1785, 0.4888], ["H", "8f", 0.1605, 0.2701, 0.7035], ["H", "8f", 0.1909, 0.3597, 0.4189], ["H", "8f", 0.2021, 0.2179, 0.8678], ["H", "8f", 0.2327, 0.042, 0.7635], ["S", "4e", 0, 0.8655, 0.25]], "relaxed_in": "r²SCAN+rVV10", "starting_structure": "a measured one from the Crystallography Open Database"}, "values": {"refractive_index_at_long_wavelengths": 1.62, "electronic_permittivity": 2.64, "refractive_index_at_589_nm": 1.64, "refractive_index_at_589_nm_by_polarisation": {"nearly perpendicular to the ab plane": 1.61, "along b": 1.64, "at 5° from a": 1.68}, "birefringence_at_long_wavelengths": 0.058, "birefringence_at_589_nm": 0.063, "abbe_number": 47, "onset_of_direct_absorption_at_1_per_μm_eV": 6.01, "onset_above_band_gap_eV": 0.14, "onset_of_direct_absorption_at_10_per_μm_eV": 7.29, "direct_absorption_at_589_nm_per_μm": 0, "efficiency_of_an_ideal_solar_cell_0.5_μm_thick_by_direct_absorption_percent": 0.0}, "ground_state": {"method": "r²SCAN+rVV10", "program": "dft", "energy_above_hull_meV_per_atom": 22, "magnetic_order": "none"}, "notes_on_the_results": {"notes": ["Every transition is moved up by 0.85 eV, which makes the least direct gap 5.87 eV, as in HSE06. That is also its band gap.", "The transition across r²SCAN+rVV10's least direct gap, at Γ, is weak: its Kane energy 2|p|²/m is 0.95 eV, as a mean over polarisations. The first transition at that point whose mean Kane energy is 1 eV or more lies 0.88 eV higher.", "Some polarisation reaches 1 per μm at 5.89 eV, and at 6.67 eV all of them do, a spread of 0.78 eV. The first polarisation lies perpendicular to the ab plane and the last at 4° from a, 89° apart.", "Up to 13 eV, the mean ε₂, smoothed by 0.1 eV, has peaks of 3.5 at 8.6 eV, 3.8 at 9.5 eV and 4.0 at 11.2 eV.", "The remaining notes are on the crystal's structure and ground state.", "Its volume ends 6% smaller than in the measured structure from which it began. The calculation leaves out thermal and zero-point expansion."]}, "run_times": {"this_property": ["HSE06 single point with band energies (54 atoms, 15 k-points, bands at 5 k-points): 22 s on 16 vCPUs (AMD EPYC).", "r²SCAN+rVV10 single point with independent-particle optics (54 atoms, 36 k-points, 186 bands, k·p interpolation between the k-points): 29 s on 16 vCPUs (AMD EPYC).", "r²SCAN+rVV10 single point with independent-particle optics (54 atoms, 36 k-points, 1 k-point for the optics, 88 empty bands): 19 s on 16 vCPUs (AMD EPYC).", "Together these used 19 vCPU-minutes."]}}